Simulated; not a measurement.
{"formula": "SnGeTe2", "space_group": "Pnma", "property": "band gap", "method": {"name": "HSE06, without phonons or spin–orbit coupling, but for the values that name the coupling", "program": "dft"}, "notes": ["HSE06's band edges were sought on its k-mesh, at points where the ground state's bands lie at or near their edges, and where its own levels pointed to a narrower gap. So a place that symmetry doesn't fix is usually taken from those bands, and is only rough.", "The change that spin–orbit coupling makes to the gap is from HSE06 made self-consistent with it.", "In our tests on 16 gaps under 4 eV, HSE06 with the coupling was 0.2 eV narrower than measured on average, and it can be 1 eV narrower in an ionic crystal.", "Coordinates of k are in the reciprocal axes of the conventional cell."], "caution": "The crystal's structure or ground state is in some doubt; see the notes after the results.", "values": {"band_gap_eV": 0.59, "gap_type": "indirect", "valence_top_at": "near k = (0.26, 0.01, 0.17)", "conduction_bottom_at": "near k = (0, 0.4, 0)", "least_direct_gap_eV": 0.96, "least_direct_gap_at": "near k = (0.27, 0, 0.22)", "band_gap_with_spin_orbit_eV": 0.48, "least_direct_gap_with_spin_orbit_eV": 0.85}, "structure": {"cell": {"a": 6.444, "b": 4.175, "c": 19.996}, "sites": [["Sn", "4c", 0.156, 0.25, 0.057], ["Ge", "4c", 0.3279, 0.25, 0.8365], ["Te", "4c", 0.1172, 0.25, 0.4266], ["Te", "4c", 0.3943, 0.25, 0.6592]], "relaxed_in": "r²SCAN+rVV10", "starting_structure": "a calculated one from the Alexandria database"}, "ground_state": {"method": "r²SCAN+rVV10", "program": "dft", "energy_above_hull_meV_per_atom": 109, "band_gap_eV": 0.3, "band_gap_with_spin_orbit_eV": 0.22, "magnetic_order": "none"}, "notes_on_the_results": {"notes": ["The remaining notes are on the crystal's structure and ground state.", "Another structure of this formula, one from Alexandria in space group R-3m, lies 73 meV per atom below the crystal."], "on_the_method": {"known_error": "In our tests on 27 semiconductors to which it gave under 1 eV, HSE06 missed the measured gap by 0.2 eV on average."}}, "run_times": {"this_property": ["HSE06 single point with band energies, 3 runs (16 atoms, 30 k-points): from 45 s (bands at 8 k-points) to 50 s (bands at 15 k-points) on 32 vCPUs (AMD EPYC), summing to 2.3 min.", "HSE06 single point with band energies (16 atoms, 12 k-points, bands at 5 k-points): 39 s on 16 vCPUs (AMD EPYC).", "HSE06+SOC single point with band energies (16 atoms, 12 k-points, bands at 5 k-points): 11 min on 8 vCPUs (AMD EPYC).", "Together these used 2.9 vCPU-hours."]}}